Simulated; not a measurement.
{"formula": "Ag2HgSiTe2Se2", "space_group": "C2", "property": "Raman spectrum", "method": {"name": "harmonic modes at Γ, from force constants by displacements in r²SCAN+rVV10, and Born charges and Raman tensors by perturbation theory in r²SCAN, with Placzek's formula for a powder's areas at 532 nm and 300 K, off resonance", "program": "The DFT code, with our own scripts for the modes, their symmetries and their areas", "known_error": "In our tests on 40 insulators, half of 110 measured Raman lines were met within 1.4%, and nine in ten within 7%."}, "notes": ["Strongest means of largest area. Widths aren't calculated, and a narrow line may stand taller.", "Only a few kinds of bond are examined in naming a mode's motion, so it may also stretch others.", "Stability away from Γ wasn't calculated.", "The values leave out spin–orbit coupling.", "The remaining notes are on the crystal's structure and ground state.", "r²SCAN+rVV10 puts Cu's and Ag's filled d levels too high, so such a compound's gap is typically 0.6 to 1.1 eV too narrow, and can close.", "With spin–orbit coupling a gap in r²SCAN+rVV10 is usually too narrow, so it needn't be nearer the real one than the gap without."], "caution": "Some of these results are doubtful; see the notes after them.", "structure": {"cell": {"a": 13.377, "b": 6.056, "c": 6.024, "beta": 115.11}, "sites": [["Ag", "4c", 0.2454, 0, 0.292], ["Hg", "2a", 0, 0.609, 0], ["Si", "2b", 0, 0.0854, 0.5], ["Te", "4c", 0.1346, 0.8299, 0.8264], ["Se", "4c", 0.1062, 0.2772, 0.3553]], "relaxed_in": "r²SCAN+rVV10", "starting_structure": "a calculated one from the Open Quantum Materials Database"}, "values": {"lines_allowed_by_symmetry": 21, "strongest_line_cm-1": null, "strongest_line_percent_of_area": null, "strongest_line_efficiency_1e-9_per_cm_per_sr": null, "total_efficiency_1e-9_per_cm_per_sr": null, "lines": [{"frequency_cm-1": 20, "symmetry": "B", "area_percent_of_strongest": null, "kinetic_energy_and_motion": "Hg 50%, Ag 25%, Te 19%"}, {"frequency_cm-1": 24, "symmetry": "A", "area_percent_of_strongest": null, "kinetic_energy_and_motion": "Hg 42%, Ag 39%, Te 16%"}, {"frequency_cm-1": 38, "symmetry": "A", "area_percent_of_strongest": null, "kinetic_energy_and_motion": "Ag 64%, Se 22%"}, {"frequency_cm-1": 40, "symmetry": "B", "area_percent_of_strongest": null, "kinetic_energy_and_motion": "Hg 51%, Te 22%, Ag 18%"}, {"frequency_cm-1": 56, "symmetry": "B", "area_percent_of_strongest": null, "kinetic_energy_and_motion": "Ag 75%, Se 16%"}, {"frequency_cm-1": 59, "symmetry": "A", "area_percent_of_strongest": null, "kinetic_energy_and_motion": "Ag 73%, Te 16%"}, {"frequency_cm-1": 92, "symmetry": "A", "area_percent_of_strongest": null, "kinetic_energy_and_motion": "Te 34%, Ag 31%, Hg 21%"}, {"frequency_cm-1": 102, "symmetry": "B", "area_percent_of_strongest": null, "kinetic_energy_and_motion": "Ag 41%, Te 28%, Se 18%"}, {"frequency_cm-1": 107, "symmetry": "B", "area_percent_of_strongest": null, "kinetic_energy_and_motion": "Ag 31%, Se 30%, Te 19%"}, {"frequency_cm-1": 127, "symmetry": "B", "area_percent_of_strongest": null, "kinetic_energy_and_motion": "Te 68%"}, {"frequency_cm-1": 129, "symmetry": "A", "area_percent_of_strongest": null, "kinetic_energy_and_motion": "Te 83%"}, {"frequency_cm-1": 137, "symmetry": "A", "area_percent_of_strongest": null, "kinetic_energy_and_motion": "Te 54%, Se 25%, Ag 16%"}, {"frequency_cm-1": 145, "symmetry": "B", "area_percent_of_strongest": null, "kinetic_energy_and_motion": "Se 60%, Te 21%"}, {"frequency_cm-1": 151, "symmetry": "B", "area_percent_of_strongest": null, "kinetic_energy_and_motion": "Se 44%, Te 37%"}, {"frequency_cm-1": 155, "symmetry": "A", "area_percent_of_strongest": null, "kinetic_energy_and_motion": "Se 64%, Te 25%"}, {"frequency_cm-1": 166, "symmetry": "B", "area_percent_of_strongest": null, "kinetic_energy_and_motion": "Se 52%, Ag 33%"}, {"frequency_cm-1": 179, "symmetry": "A", "area_percent_of_strongest": null, "kinetic_energy_and_motion": "Se 61%, Ag 31%"}, {"frequency_cm-1": 185, "symmetry": "A", "area_percent_of_strongest": null, "kinetic_energy_and_motion": "Se 70%, Te 24%"}, {"frequency_cm-1": 326, "symmetry": "B", "area_percent_of_strongest": null, "kinetic_energy_and_motion": "Si 88%"}, {"frequency_cm-1": 355, "symmetry": "A", "area_percent_of_strongest": null, "kinetic_energy_and_motion": "Si 84%; stretches Si–Se"}, {"frequency_cm-1": 413, "symmetry": "B", "area_percent_of_strongest": null, "kinetic_energy_and_motion": "Si 84%, Se 16%; stretches Si–Se"}], "optical_modes_by_where_symmetry_allows_them": {"Raman and infrared": "10A + 11B"}, "mean_electronic_permittivity": 9.89}, "ground_state": {"method": "r²SCAN+rVV10", "program": "dft", "energy_above_hull_meV_per_atom": 67, "magnetic_order": "none"}, "notes_on_the_results": {"notes": ["In r²SCAN+rVV10 the least direct gap is only 0.58 eV, under our limit of 0.7 eV, below which a response of third order depends strongly on the gap, and may not be converged. So the lines' areas are unsettled, and nothing that rests on them counts as a value.", "Its lines under 50 cm⁻¹ aren't counted among the strongest, in the shares or in the efficiencies. They lie close to the laser's own line, and their areas go nearly as the inverse square of an unsure frequency. As calculated, and in percent of the strongest line above 50 cm⁻¹, those areas are 521 at 20, 144 at 24, 49 at 38 and 100 at 40 cm⁻¹.", "By the unsettled areas, the line of largest area above 50 cm⁻¹, at 185 cm⁻¹ and of symmetry A, has an efficiency of 7846 × 10⁻⁹ per cm and steradian, and 29% of the area of all the transverse lines above 50 cm⁻¹. Together, they have 27448 × 10⁻⁹ per cm and steradian.", "The line at 129 cm⁻¹ is 87% as strong as the strongest, so a small error could make them change places.", "In the vibration at 185 cm⁻¹, with the largest move of an atom taken as 0.1 Å, the first-order changes of length include +0.07 Å for Si–Se (2.28 Å long), +0.08 Å for Si–Te (2.55 Å long), −0.06 to −0.05 Å for Ag–Se (2.59 to 2.65 Å long, and changing most at 2.65), −0.03 to 0.00 Å for Ag–Te (2.76 to 2.84 Å long, and changing most at 2.84) and −0.02 Å for Hg–Se (2.84 Å long).", "With a least direct gap of only 0.58 eV in r²SCAN+rVV10, the Raman strengths are rough, and in our test a gap of 1.2 eV gave ZnO the wrong strongest line. They grow fast as a gap narrows, so any error in the gap shows in them, and a laser of 2.33 eV that is near the real gap, or above it, gives other strengths, by resonance.", "Polar modes are given at their transverse frequencies, with only the Raman area that is scattered within about 15 cm⁻¹ of those. Their longitudinal and oblique waves scatter at other frequencies, up to 424 cm⁻¹, and are left out of the lines, the total and the shares."]}, "run_times": {"this_property": ["r²SCAN+rVV10 finite-difference Γ-point phonons with their ground state (8 atoms, 200 k-points): 11 s on one H100 GPU.", "r²SCAN+rVV10 finite-difference Γ-point phonons with their ground state (8 atoms, 720 k-points): 8.1 min on 16 vCPUs (AMD EPYC).", "r²SCAN DFPT permittivity and Born charges with their ground state (8 atoms, 200 k-points, further k-points of its own for the field's response): 8 s on one H100 GPU.", "r²SCAN DFPT Raman tensors and χ⁽²⁾ with their ground state (8 atoms, 4×4×4 k-mesh, 7×7×7 k-mesh for the density and further k-points of its own for the field's response): 21 min on 16 vCPUs (AMD EPYC).", "Together these used 7.9 vCPU-hours and 19 s of an H100."]}}